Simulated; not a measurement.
{"formula": "TiOBr", "space_group": "Pmmn", "property": "relaxed structure and ground state", "method": {"name": "SCAN", "program": "VASP 6.6.1", "in_general": "The crystal is relaxed with density functional theory in VASP, a plane-wave PAW code, using SCAN, a meta-GGA functional, with spin. DFT starts from a learned potential's guess (PET-MAD or PET-OMat) where that lies near the starting structure, and from the starting structure too where the guess goes far. A few collinear magnetic orders are tried wherever a moment survives, and the relaxation keeps the starting symmetry unless such an order lowers it. All this is at 0 K, for perfectly ordered crystals, without zero-point energy, spin–orbit coupling, a Hubbard U or long-range dispersion forces. VASP gives the energies, forces and stresses, and our own optimiser moves the atoms and the cell, with the stress corrected for the finite cutoff."}, "caution": "Some of these results are doubtful; see the notes after them.", "values": {"volume_Å3_per_atom": 19.27, "density_g_per_cm3": 4.13, "formation_energy_eV_per_atom": -2.411, "band_gap_eV": 0.46, "least_direct_gap_eV": 0.64, "magnetic_order": "antiferromagnetic", "net_spin_moment_μB_per_formula_unit": 0.0, "largest_atomic_spin_moment_μB": 0.66}, "structure": {"origin_choice": 2, "cell": {"a": 3.502, "b": 3.764, "c": 8.772}, "sites": [["Ti", "2a", 0.25, 0.25, 0.1073], ["O", "2b", 0.25, 0.75, 0.0485], ["Br", "2b", 0.25, 0.75, 0.6814]], "relaxed_in": "SCAN", "starting_structure": "a measured one from the Crystallography Open Database", "before_relaxation": {"space_group": "Pmmn", "origin_choice": 2, "cell": {"a": 3.487, "b": 3.787, "c": 8.529}, "sites": [["Ti", "2a", 0.25, 0.25, 0.1108], ["O", "2b", 0.25, 0.75, 0.055], ["Br", "2b", 0.25, 0.75, 0.672]]}}, "measured": ["Measured at an unlisted temperature: a = 3.487 Å, b = 3.787 Å and c = 8.529 Å (Zeitschrift für anorganische und allgemeine Chemie 387, 137, 1972; COD 1523160). The relaxed volume is 2.7% larger. In the measured cell, the relaxed fractional coordinates put every atom within 0.08 Å of its measured place."], "notes_on_the_results": {"notes": ["Relaxed TiOBr: space group Pmmn, 6 atoms in the primitive cell, 19.27 Å³ per atom, 4.13 g/cm³", "Neighbours: Ti has 4 O (2 at 1.95 and 2 at 2.22 Å, the nearest two 149° apart) and 2 Br at 2.55 Å [TiO₄Br₂ octahedron, uneven bonds, angles 81 to 104°]. O has 4 Ti (2 at 1.95 and 2 at 2.22 Å, the nearest two 149° apart). Br has 2 Ti at 2.55 Å (87° apart). The shortest Ti–Ti distance is 3.19 Å.", "The strongest bonds, judged by their lengths, form layers, and the shortest contact between those is Br–Br at 4.09 Å.", "DFT ends in this structure from the starting structure. From a learned potential's guess it ends in another form, which isn't clearly lower.", "Formation energy: −2.411 eV per atom, from ω-Ti (space group P6/mmm, ferrimagnetic in SCAN, unlike the real metal; SCAN puts this form 27 meV per atom lower than hcp Ti), O₂ molecules and solid Br₂ (space group Cmce).", "Magnetism: antiferromagnetic, with no net moment. Spins are opposed in half of the Ti–Ti pairs at 3.19 Å and in all at 3.50 Å. The spins form alternating (110) layers, 2.6 Å apart. The pairs that O bridges at over 140° are Ti–O–Ti at 3.76 Å (149°), all opposed. The moments within atomic spheres, whose radii are about 0.4 of each atom's shortest bond and so grow with it, are Ti ±0.66 μB.", "This is the lowest state found from ten collinear starts. On the structure relaxed from parallel spins, rougher runs with fewer k-points give the states these energies in meV per Ti, by the share of Ti–Ti pairs that are opposed: this order (half at 3.18 Å, all at 3.55 Å, all at 3.76 Å and half at 7.29 Å), −6.3; half at 3.18 Å, all at 3.55 Å, none at 3.76 Å and half at 7.29 Å, −4.8; half at 3.18 Å, all at 3.55 Å, half at 3.76 Å and half at 7.29 Å, −4.7; 1/4 at 3.18 Å, half at 3.55 Å, half at 3.76 Å and 3/4 at 7.29 Å, −2.8; parallel, 0. With each relaxed and with the full k-points, this state lies 9.9 meV per Ti below parallel spins. The list leaves out further states, from +0.1 up. In the list, the state at 0 is a metal.", "Band gap (SCAN): 0.46 eV, indirect. The least direct gap is 0.64 eV. That is in the zone of the magnetic cell, which is twice as large as the crystal's primitive cell and folds its bands."]}, "run_times": {"this_calculation": ["VASP, SCAN single point, 25 runs (light settings): from 59 s (6 atoms, 120 k-points) to 14 min (12 atoms, 60 k-points, spin-polarised) on 4 vCPUs (AMD EPYC), summing to 2.2 h.", "VASP, SCAN single point, 2 runs (24 atoms, spin-polarised, light settings): 8.7 min (32 k-points) and 16 min (36 k-points) on 16 vCPUs (AMD EPYC).", "The learned potential PET-OMat, finite-difference Hessian to precondition DFT's relaxation, 15 runs: from 10 s (6 atoms) to 14 s (12 atoms) on 4 vCPUs (AMD EPYC), summing to 3.0 min.", "VASP, SCAN relaxation, 10 runs (spin-polarised): from 3.5 min (6 atoms, 168 k-points, 4 steps) to 2.3 h (12 atoms, 96 k-points, 8 steps) on 16 vCPUs, summing to 4.5 h.", "VASP, SCAN relaxation, 3 runs (6 atoms): from 9.3 min (72 k-points, spin-polarised, 3 steps) to 15 min (48 k-points, spin-polarised, 7 steps) on 4 vCPUs (AMD EPYC), summing to 34 min.", "VASP, SCAN relaxation, 3 runs (12 atoms, spin-polarised): from 12 min (192 k-points, 3 steps) to 26 min (240 k-points, 6 steps) on 32 vCPUs, summing to 52 min.", "VASP, SCAN single point with band energies (12 atoms, 192 k-points, bands at 214 k-points, spin-polarised): 28 min on 16 vCPUs (AMD EPYC).", "Together these used 124 vCPU-hours."]}}